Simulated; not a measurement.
{"formula": "CeB6", "space_group": "Pm-3m", "property": "relaxed structure and ground state", "method": {"name": "vdW-DF3-opt2", "program": "VASP 6.6.1", "in_general": "The crystal is relaxed with density functional theory in VASP, a plane-wave PAW code, using vdW-DF3-opt2, a nonlocal van der Waals functional, with spin. DFT starts from a learned potential's guess (PET-MAD or PET-OMat) where that lies near the starting structure, and from the starting structure too where the guess goes far. A few collinear magnetic orders are tried wherever a moment survives, and the relaxation keeps the starting symmetry unless such an order lowers it. All this is at 0 K, for perfectly ordered crystals, without zero-point energy, spin–orbit coupling or a Hubbard U. VASP gives the energies, forces and stresses, and our own optimiser moves the atoms and the cell, with the stress corrected for the finite cutoff.", "caveats": ["A partly filled f shell can have several states, which VASP didn't search, so this one may not be the lowest. We haven't tested this functional against measurements on such crystals."]}, "notes": ["Ce's 4f electrons are in the valence. Functionals often place such levels poorly, and we haven't tested vdW-DF3-opt2 on them.", "A partly filled f shell can have several states, which VASP didn't search, so this one may not be the lowest. We haven't tested this functional against measurements on such crystals."], "caution": "Some of these results are doubtful; see the notes after them.", "structure": {"cell": {"a": 4.102}, "sites": [["Ce", "1a", 0, 0, 0], ["B", "6f", 0.1982, 0.5, 0.5]], "relaxed_in": "vdW-DF3-opt2", "starting_structure": "a measured one from the Crystallography Open Database", "before_relaxation": {"space_group": "Pm-3m", "cell": {"a": 4.141}, "sites": [["Ce", "1a", 0, 0, 0], ["B", "6f", 0.2011, 0.5, 0.5]]}}, "values": {"volume_Å3_per_atom": 9.86, "density_g_per_cm3": 4.93, "formation_energy_eV_per_atom": -0.516, "band_gap_eV": 0.0, "magnetic_order": "ferromagnetic", "net_spin_moment_μB_per_formula_unit": 0.76, "largest_atomic_spin_moment_μB": 0.68}, "measured": ["Measured at 298 K: a = 4.141 Å (Tanaka and Ōnuki, Acta Crystallographica B, 2002; COD 2103136). The relaxed volume is 2.8% smaller. In the measured cell, the relaxed fractional coordinates put every atom within 0.02 Å of its measured place."], "notes_on_the_results": {"notes": ["Relaxed CeB₆: space group Pm-3m, 7 atoms in the primitive cell, 9.86 Å³ per atom, 4.93 g/cm³", "Neighbours: Ce has 24 B at 3.01 Å. B has 5 B (1 at 1.63 and 4 at 1.75 Å) and 4 Ce at 3.01 Å.", "Formation energy: −0.516 eV per atom, from fcc Ce (space group Fm-3m) and α-rhombohedral B (space group R-3m).", "Magnetism: undecided, since the lowest states are too close to rank with confidence. One has opposed spins and no net moment, and the results here are for another, which is ferromagnetic, with a net moment of 0.76 μB per formula unit (μ₀M = 0.129 T). The moments within atomic spheres, whose radii are about 0.4 of each atom's shortest bond and so grow with it, are Ce 0.68 μB.", "No state is clearly lower than this one, of those found from six collinear starts. On the structure relaxed from parallel spins, rougher runs with fewer k-points give the states these energies in meV per Ce, by the share of Ce–Ce pairs that are opposed: parallel, 0; 1/3 at 4.10 Å and 2/3 at 5.80 Å, +3.3; all at 4.10 Å and none at 5.80 Å, +9.1; 2/3 at 4.10 Å and 2/3 at 5.80 Å, +11.2. With the full k-points, and relaxed only where that promised a gain, the best other state lies 1.1 meV per Ce lower. That is within these runs' error, and here parallel spins are shown. The list leaves out further states, from +12.1 up.", "Band gap (vdW-DF3-opt2): none, so it is a metal. The density of states at the Fermi level, averaged over about 0.1 eV, is 0.83 per eV per atom. Its spin polarisation is 75%, in favour of the majority spin."]}, "run_times": {"this_calculation": ["VASP, vdW-DF3-opt2 single point, 11 runs: from 20 s (7 atoms, 500 k-points, light settings) to 2.9 min (14 atoms, 432 k-points, spin-polarised) on 16 vCPUs, summing to 11 min.", "VASP, vdW-DF3-opt2 single point (28 atoms, 128 k-points, spin-polarised, light settings): 2.6 min on 32 vCPUs (Intel Xeon).", "The learned potential PET-OMat, finite-difference Hessian to precondition DFT's relaxation (7 atoms): 9 s on 4 vCPUs (AMD EPYC).", "VASP, vdW-DF3-opt2 relaxation (7 atoms, 7×7×7 k-mesh, spin-polarised, 3 steps): 70 s on 16 vCPUs (AMD EPYC).", "VASP, vdW-DF3-opt2 single point with band energies (7 atoms, 864 k-points, bands at 78 k-points, spin-polarised): 80 s on 16 vCPUs (AMD EPYC).", "Together these used 4.9 vCPU-hours."]}}